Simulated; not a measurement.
{"step": "Co(Me-amd)2* → Co(CH3NC(CH3)NCH2)(Me-amd)* + H*", "covered_by": "Co*, 32 in the cell, or 20.5 a nm²", "abbreviations": {"Me-amd": "N,N'-dimethylacetamidinate, C4H9N2"}, "face": "CoSi(100)", "about": "Part of a network of reactions for the thermal atomic layer deposition of CoSi on itself. The slab was cut from the crystal at rev-vdW-DF2's lattice (a = 4.419 Å), and is 7.5 Å thick, with its lowest 50% of atoms held and Co and Si outermost. In rev-vdW-DF2 it had the lowest surface energy, by only 1 to 3%, of 29 endings of 6 low-index faces that aren't polar, each in its smallest cell, at chemical potentials midway between those of the film's equilibria with its two neighbouring solids. In rev-vdW-DF2's tests of this slab with Cl, CO and an adatom, a finer k-mesh than the energies' moved an energy of adsorption by up to 0.008 eV (0.5%), a wider cell (where the site was the same) by 0.005 eV (0.3%), and more held layers by 0.01 eV (0.7%), where the percentages are of those energies' mean size. The clean slab has no moment in rev-vdW-DF2, but r²SCAN+rVV10 has a magnetic state that is 20 meV an atom lower, which isn't used.", "method": "Plane-wave PAW DFT in our DFT code. rev-vdW-DF2 made the structures and vibrations, from starts that learned potentials proposed, and r²SCAN+rVV10, optB88-vdW and RPBE are single points on those structures. optB88-vdW is close kin to rev-vdW-DF2, so their agreement shows little. RPBE has no dispersion, so it binds large fragments too weakly, to the slab and to each other. A star marks what is adsorbed. Energies are electronic, with no zero-point energy unless they say so. PET-MAD ran with D3 dispersion. The slab is Co64Si64, with its lowest 64 atoms held, in a cell of 1.56 nm² by 27.5 Å, with a dipole correction. Its k-mesh is 2×2 shifted for structures and 2×2 shifted for energies, which are extrapolated from a Gaussian smearing of 0.2 eV. Each energy had a search for lower electronic states. rev-vdW-DF2's also tested for a magnet, and the other methods have spin only where it found one. In a bond or a structure the slab's atoms are marked (s) and the layer's (l), and z is from the slab's highest atom under the layer alone. Atoms count as bonded within 1.22 times the sum of their covalent radii plus 0.1 Å, and hollows of different stacking aren't told apart. Wavenumbers are with the slab held still, so by the reduced mass the stretch of a bond to one of its atoms is too low, by up to about half where that atom is much the lighter. The layer is held still too, so the stretch of a heavy atom's bond to one of its light atoms can be several times too low. The layer serves as the surface. Its atoms stay near their places in the lowest arrangement found in which all touch the slab, and none of the slab's moves by over about 1.8 Å. Each energy is taken against that layer alone. Whatever the equation names is added to the whole layer. Whether such a layer would form, or last at a process's temperature, isn't tested here. Each reactant and product is at its lowest found, in a cell of its own with the whole layer.", "the_layer_alone_in_rev-vdW-DF2": {"copies_by_their_bonds": {"Co to 1 Co and 1 Si": 16, "Co to 2 Co and 3 Si": 8, "Co to 3 Co and 2 Si": 8}, "contacts_of_bonding_length_between_copies": {"Co–Co": 96}}, "search": "The learned potential PET-MAD began 18 scans and 40 guesses with the bonds half made, and refined the lowest. Another search began from a low pose of Co(Me-amd)2* that DFT had relaxed. DFT tried only the lowest few paths, and a lower one may exist. Moves between sites are taken to be faster than the step.", "known_errors": ["Against 15 barriers of small molecules on Ru, Rh, Ir and NiAl, derived from measurements (three are those of functionals that match molecular beams, one of them RPBE), the mean absolute error was 0.41 eV (46% of the mean size) in rev-vdW-DF2, 0.50 (55%) in r²SCAN+rVV10, 0.35 (39%) in optB88-vdW and 0.16 (18%) in RPBE. On average rev-vdW-DF2 put the 7 from the gas 0.56 eV (77%) too low, the 5 splittings on the surface 0.29 eV (31%) too low and the 3 recombinations 0.28 eV (22%) too high. In rev-vdW-DF2, 29 differences between them of over 0.2 eV (0.87 on average) were 58% off, and 86% had the right sign. So rev-vdW-DF2 missed our pass mark (0.2 eV and 25%, with differences under 50% off and 85% right in sign). RPBE met it. Trends between faces are barely tested. No measured case had a halogen, a precursor or a large ligand, or was on Mo or a silicide.", "In all 26 whole reactions that were checked against tabulated enthalpies (of metal halides, carbonyls and RuO₄), all four methods put the way from the gaseous precursor to the film too far uphill, by a mean 1.6 to 1.9 eV a molecule (47% to 57% of the mean size). Their spread doesn't show this error, and how it's shared among the steps is unknown.", "That check is of clean faces. Among spectators only two values were checked, water's binding among O on Ru and CO's barrier to burning among O on Rh (with 0.44 of a layer, against the measured 0.5), and the mean absolute error was 0.18 eV (20% of the mean size) in rev-vdW-DF2, 0.33 (37%) in r²SCAN+rVV10, 0.18 (21%) in optB88-vdW and 0.27 (30%) in RPBE. These are too few for a pass.", "A lower arrangement may exist. A fragment that is no step's reactant has seldom had such a start.", "Of 161 random states and tops on covered faces, a search twice as long from another seed found one lower by over 0.1 eV for 29 (18%), by 1.12 eV at most, and only a higher one for 25. It found one for 1 of the 2 that had none.", "In 14 random cases with no spin in the narrower cells, VASP's r²SCAN+rVV10 gave the saddles' heights over their two ends within 0.008 eV of this program's on average (1.0% of their mean size), and 0.04 eV at worst."], "outcome": "The top is a saddle that was converged on DFT's forces, with a negative curvature along its mode. DFT relaxations from its two sides gave the structures before and after it. Those could stop at 0.05 eV/Å, so either may be a shelf and no true minimum.", "top_above_the_reactants_eV": {"covered": {"rev-vdW-DF2": 0.78, "optB88-vdW": 0.87, "RPBE": 1.07}, "clean": {"rev-vdW-DF2": 0.71, "r²SCAN+rVV10": 0.68, "optB88-vdW": 0.87, "RPBE": 1.04}}, "top_above_the_free_molecule_eV": {"covered": {"rev-vdW-DF2": -4.63, "optB88-vdW": -4.58, "RPBE": -1.6, "range": "3.03 eV, 84% of their mean size (0.05 eV without RPBE)", "signs": "agree"}, "clean": {"rev-vdW-DF2": -4.14, "optB88-vdW": -4.03, "RPBE": -1.39}}, "rise_of_the_top_from_the_clean_face_eV": {"rev-vdW-DF2": -0.49, "optB88-vdW": -0.55, "RPBE": -0.21, "range": "0.34 eV, 82% of their mean size (0.06 eV without RPBE)", "signs": "agree"}, "rates": {"about": "By transition-state theory, at kT/h over the highest in free energy of the top and the two sides, with no tunnelling, diffusion or count of equivalent paths. Where two fragments meet, a constant is per site, and is to be multiplied by both coverages. The adsorbate's atoms vibrate harmonically on a rigid slab, with imaginary modes and those under 50 cm⁻¹ raised to that, which understates the entropy of what is loosely bound. They leave out the layer's own vibrations and the entropy of its arrangements. The products apart have no energy here, so no rise to them is counted.", "°C": [200, 300, 400], "forward": {"rev-vdW-DF2_zero_point_change_to_the_top_eV": -0.16, "rev-vdW-DF2_prefactor_over_the_top_at_300_°C_per_s": "1.3e+12", "log10_rate_constant_per_s": {"rev-vdW-DF2": [5.4, 6.6, 7.5], "r²SCAN+rVV10": [6.4, 7.4, 8.2], "optB88-vdW": [4.4, 5.8, 6.8], "RPBE": [2.3, 4.1, 5.3], "range": [4.1, 3.3, 2.9], "range_without_RPBE": [2.0, 1.6, 1.4]}}, "from_the_gas": {"about": "Of an ideal gas that is trapped at every collision, and then either leaves or takes this step, on 15 sites a nm².", "collisions_per_site_and_s_at_10_Pa": [5300.0, 4800.0, 4500.0], "log10_chance_per_collision": {"rev-vdW-DF2": [0.0, 0.0, 0.0], "optB88-vdW": [0.0, 0.0, 0.0], "RPBE": [0.0, 0.0, 0.0], "range": [0.0, 0.0, 0.0], "range_without_RPBE": [0.0, 0.0, 0.0]}}}, "in_rev-vdW-DF2": {"apart": {"Co(Me-amd)2*": "Co to 5 Co; N to 1 Co (×4)"}, "along_the_path": {"before": {"eV_against_the_top_on_the_structures_mesh": -0.78, "parting_C2–H3_Å": 1.1, "bonded": "Co to 5 Co; N to 1 Co (×4)"}, "top": {"eV_against_the_top_on_the_structures_mesh": 0.0, "parting_C2–H3_Å": 1.44, "bonded": "Co to 5 Co; C to 1 Co; H to 1 Co; N to 1 Co (×4)"}, "after": {"eV_against_the_top_on_the_structures_mesh": -0.79, "parting_C2–H3_Å": 2.73, "bonded": "Co to 5 Co; C to 1 Co; H to 3 Co; N to 1 Co (×4)"}}, "at_the_top": {"bonds_to_the_slab_Å": {"Co1–Co(l)": [2.34, 2.35, 2.37, 2.4, 2.58], "C2–Co(l)": [2.18], "H3–Co(l)": [1.55], "N6–Co(l)": [1.9], "N12–Co(l)": [1.98], "N21–Co(l)": [1.94], "N27–Co(l)": [1.99]}, "own_bonds_Å": {"C2–N6": 1.44, "N6–C7": 1.32, "C7–C8": 1.5, "Co1–N12": 2.06, "C7–N12": 1.38, "N12–C13": 1.48, "C17–N21": 1.46, "N21–C22": 1.32, "C22–C23": 1.5, "Co1–N27": 2.06, "C22–N27": 1.37, "N27–C28": 1.47}, "bader_charge_e": -0.64, "bader_charges_e": {"Co1": 0.42, "C2": 0.21, "N6": -1.12, "C7": 0.96, "C8": 0.02, "N12": -1.08, "C13": 0.3, "C17": 0.32, "N21": -1.12, "C22": 0.97, "C23": 0.02, "N27": -1.1, "C28": 0.32}, "work_function_eV": {"the_layer_alone": 5.01, "with_it": 3.46}, "moment_of_the_cell_μB": {"the_layer_alone": 54.99, "with_it": 54.01}, "wavenumbers_cm-1": "880i 50 76 87 93 98 107 114 133 141 156 175 184 189 210 214 222 226 243 248 262 277 297 313 342 355 366 370 403 499 517 520 539 541 600 648 800 811 871 942 953 991 1000 1007 1013 1071 1080 1084 1098 1109 1119 1132 1136 1163 1200 1297 1315 1351 1354 1373 1395 1396 1399 1404 1408 1419 1422 1429 1436 1440 1444 1447 1455 1470 1503 1827 2895 2898 2899 2916 2942 2947 2951 2956 2958 2984 2993 2993 2997 3012 3029 3056 3082", "structure_Å": "Co1 0.00 0.00 3.22; C2 -4.18 0.23 4.25; H3 -5.06 1.01 3.41; H4 -3.89 0.99 5.00; H5 -5.07 -0.31 4.58; N6 -3.12 -0.69 3.90; C7 -2.11 -0.99 4.70; C8 -2.22 -0.84 6.20; H9 -2.29 -1.84 6.66; H10 -3.11 -0.28 6.48; H11 -1.34 -0.35 6.63; N12 -0.97 -1.54 4.16; C13 -0.08 -2.27 5.08; H14 -0.59 -3.15 5.51; H15 0.79 -2.63 4.51; H16 0.29 -1.63 5.91; C17 3.60 1.53 4.78; H18 4.01 2.55 4.83; H19 3.55 1.09 5.80; H20 4.29 0.93 4.18; N21 2.28 1.51 4.13; C22 1.23 1.94 4.79; C23 1.32 2.62 6.13; H24 0.76 2.07 6.90; H25 2.35 2.73 6.47; H26 0.87 3.62 6.06; N27 -0.01 1.81 4.21; C28 -1.17 2.31 4.95; H29 -1.26 1.84 5.95; H30 -2.07 2.09 4.36; H31 -1.14 3.41 5.08; Co(l) -0.16 2.16 2.25; Co(l) -1.38 0.32 1.35; Co(l) -0.80 -2.05 2.25; Co(l) 0.83 -0.75 1.15; Co(l) 2.19 0.98 2.27; Co(l) -4.04 1.07 2.25; Co(l) -3.19 -1.14 2.06"}}, "notes": ["Each method takes the free molecule at its own lowest spin, with 1 unpaired electron in rev-vdW-DF2, but 3 in r²SCAN+rVV10. On the surface they all began from rev-vdW-DF2's spin, so one that favours another may bind it too weakly, by up to several tenths of an eV.", "The two faces' tops are bound in unlike ways, so their difference includes a change of path."], "doubts": ["Some of these results are doubtful; see the notes after them."], "notes_on_the_results": {"doubts": ["Co(Me-amd)2* has a moment, but r²SCAN+rVV10 would make the whole slab a magnet. So that method ran without spin, and its energy includes rev-vdW-DF2's change with spin, of -6.15 eV.", "Co(Me-amd)2* has a moment in RPBE that differs from rev-vdW-DF2's by over 2 μB, so that energy may include the slab's own magnetism.", "Co(Me-amd)2* on the clean face has a moment, but r²SCAN+rVV10 would make the whole slab a magnet. So that method ran without spin, and its energy includes rev-vdW-DF2's change with spin, of -0.06 eV.", "The top has a moment, but r²SCAN+rVV10 would make the whole slab a magnet. So that method ran without spin, and its energy includes rev-vdW-DF2's change with spin, of -5.88 eV.", "The top has a moment in RPBE that differs from rev-vdW-DF2's by over 2 μB, so that energy may include the slab's own magnetism.", "The layer alone has a moment, but r²SCAN+rVV10 would make the whole slab a magnet. So that method ran without spin, and its energy includes rev-vdW-DF2's change with spin, of -6.51 eV.", "The clean face's top has a moment, but r²SCAN+rVV10 would make the whole slab a magnet. So that method ran without spin, and its energy includes rev-vdW-DF2's change with spin, of -0.00 eV."]}, "run_times": ["a search for a fragment's layers with the learned potential PET-MAD (165 atoms): 9,446 s on 16 vCPUs (AMD EPYC).", "anneals by molecular dynamics, and relaxations with a learned potential, and not DFT (160 atoms): 124 s on one shared H100.", "relaxations with a learned potential, and not DFT (160 atoms): 2 s on one shared H100.", "rev-vdW-DF2 relaxation of a slab in our DFT code, 4 runs (160 atoms): 483 to 549 s each on 16 vCPUs (AMD EPYC).", "rev-vdW-DF2 single point on a slab in our DFT code, with a search for lower electronic states, 6 runs (160 to 191 atoms): 83 to 1,157 s each on 16 vCPUs (AMD EPYC, Intel Xeon).", "a search for a fragment's poses with the learned potential PET-MAD (191 atoms): 3,708 s on 16 vCPUs (AMD EPYC).", "a search for a step's saddles with the learned potential PET-MAD, 2 runs (191 atoms): 1,223 to 2,568 s each on 16 vCPUs (AMD EPYC).", "rev-vdW-DF2 search for a saddle and its ends in our DFT code, with the learned potential PET-MAD choosing the steps, 2 runs (191 atoms): 6,335 to 19,634 s each on 16 vCPUs (AMD EPYC, Intel Xeon).", "r²SCAN+rVV10 single point on a slab in our DFT code, with a search for lower electronic states, 2 runs (160 to 191 atoms): 435 to 541 s each on 16 vCPUs (Intel Xeon).", "optB88-vdW single point on a slab in our DFT code, with a search for lower electronic states, 2 runs (160 to 191 atoms): 608 to 1,954 s each on 16 vCPUs (AMD EPYC, Intel Xeon).", "RPBE single point on a slab in our DFT code, with a search for lower electronic states, 2 runs (160 to 191 atoms): 1,016 to 2,606 s each on 16 vCPUs (AMD EPYC, Intel Xeon).", "rev-vdW-DF2 force constants of an adsorbate by finite differences in our DFT code, 6 runs (191 atoms): 1,828 to 3,674 s each on 16 vCPUs (AMD EPYC, Intel Xeon)."]}